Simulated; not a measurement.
{"material": "amorphous SiO₂/largely crystalline HfO₂ with an oxide layer of 75% Nd and 25% Sr", "family": "dipole layers between amorphous silica and largely crystalline hafnia", "design": {"dopant": "Nd", "codopant": "Sr", "share": 25}, "added_cations_1e14_per_cm2": {"Nd": 5.44, "Sr": 1.81}, "method": "Learned potentials made this structure. NEP89 quenched the two films, and PET-MAD relaxed them, and then, with every mass set to 25 u, melted the middle of the stack at 5000 K, held it at 3200 K for 4.5 ps, cooled it to 1400 K in 9 ps and then to 100 K, and relaxed it. r²SCAN in our DFT code at 500 eV (PAW, Γ point, dipole correction) then relaxed it for up to 12 steps, towards 0.12 eV/Å. Atoms tagged 0 stayed where the potentials put them, and those tagged 2 moved as one body. The undoped stacks' and crystalline oxides' values were calculated beforehand in our DFT code, with the same PAW files. A threshold shift is the vacuum step of a blank, which is the same stack with a layer of HfO₂, less this stack's. The learned potential is poor for open 4f shells, so it melted La in place of Nd, and only the DFT relaxation tells the two apart. There Nd is trivalent, with its 4f electrons held in the core, so their levels are left out of the gap.", "check_against_measurements": "This method missed its check: for six elements, differences between mean shifts were 0.32 V off, where 0.25 was allowed and predicting no change gives 0.44. That supports a large change's direction, and not its size. The other quantities are unchecked. No measured shift was compared for Nd. Measured with Sr alone, in other stacks: the most negative of five caps of unknown dose (Kirsch et al., Applied Physics Letters, 2008), whose shifts were 0.25 to 0.6 V in size (Sivasubramani et al., VLSI Symposium 2007).", "limits": "There is no silicon channel, gate metal or fixed charge, and the layer was put at the interface by hand. The potentials have no explicit long-range electrostatics. PET-MAD's energies favour large dipoles more than r²SCAN's do, so it probably exaggerates differences between layers. The slab's free faces can set its gap. The melt's height is fixed by an assumed volume for each oxide, which the added thickness mostly repeats.", "note": "This is one small glass. Its step scatters from glass to glass by 0.6 to 1.2 V, depending on the layer, so only the mean of many is a prediction. A state's shares are as our DFT code divides it among the atoms, and another division would give other shares.", "caution": "Some of these results are doubtful; see the notes after them.", "zero_of_the_shifts": "The blank only adds HfO₂ to HfO₂, which should shift nothing, yet its vacuum step lies 0.26 ± 0.05 V from that of the stack with no layer, for an unknown cause. So the zero of these shifts is unsure by about that much, and those from the blank were mostly more negative than the measured ones.", "threshold_shift_of_all_cells_V": {"mean": -0.916, "standard_error": 0.079, "cells": 127, "mean_from_the_stack_with_no_layer": -0.652}, "r2SCAN": {"vacuum_step_hafnia_less_silica_eV": -0.344, "slab_gap_eV": 4.014, "highest_filled_state_shares": {"O": 0.93, "Si": 0.0, "Hf": 0.01, "Nd": 0.05, "Sr": 0.0}, "lowest_empty_state_shares": {"O": 0.46, "Si": 0.03, "Hf": 0.48, "Nd": 0.02, "Sr": 0.01}, "threshold_shift_V": -0.947, "largest_force_left_eV_per_angstrom": 0.281, "dopants": {"Nd": {"effective_coordination_number": 5.46, "oxygen_bond_angstrom": 2.391, "share_of_its_oxygens_on_Si": 0.18, "share_of_its_oxygens_on_Hf": 0.79}, "Sr": {"effective_coordination_number": 5.39, "oxygen_bond_angstrom": 2.536, "share_of_its_oxygens_on_Si": 0.58, "share_of_its_oxygens_on_Hf": 0.5}}, "Si_O_Si_bridges": 45, "oxygens_on_one_Si": 6, "O_O_bonds": 0}, "structure_from_the_learned_potentials": {"cell_angstrom": [10.5, 10.5, 30.0], "elements": "O Si O Si O O O Si Si Si Si O O O O O O O Si O O O O O O O O Si Si O O O Si Si Si Si O O O O O Si O Si Si O O Si O O O Si Si Si O O Si O O O O O O O O O O Si Si O O Si O O O Hf Hf O O O O Hf Hf O O Hf O O O Hf Hf O Hf O O O O O O Hf Hf Hf O Hf Hf O O O O O O O O O Hf Hf Hf O O O O Hf Hf O O O Hf O O Hf O Hf Hf O Hf O O O O Hf O O O O Nd O O Nd Sr O Sr O O Nd Nd O Nd O O O O Nd O", "tags": "0001110010001000011100110010001011000011000011100001111111001111101111101221112211222212211111211122221112111111111222212222221111212121221222221111111111111111111", "positions_angstrom": [[5.39, 8.342, 6.072], [2.246, 3.444, 6.156], [2.34, 6.485, 8.14], [2.328, 8.913, 11.716], [9.196, 5.123, 10.995], [1.126, 3.324, 14.582], [1.194, 2.421, 5.438], [0.856, 8.887, 6.654], [7.883, 4.404, 10.297], [4.861, 2.137, 6.77], [2.404, 6.354, 6.511], [0.125, 1.775, 7.763], [9.58, 9.444, 10.655], [1.341, 10.381, 6.217], [5.27, 7.155, 8.388], [6.27, 3.005, 6.782], [5.158, 4.375, 8.631], [3.328, 3.597, 10.376], [1.616, 1.22, 11.481], [3.663, 5.982, 11.043], [3.773, 2.955, 5.863], [7.704, 4.504, 8.666], [8.971, 9.519, 13.308], [8.039, 6.703, 13.016], [3.962, 6.274, 6.142], [1.108, 8.76, 8.252], [2.407, 8.126, 10.326], [6.443, 4.4, 7.635], [5.823, 9.786, 6.686], [7.312, 9.922, 6.097], [7.354, 0.346, 10.516], [1.628, 7.661, 5.916], [6.852, 5.665, 12.645], [6.903, 1.765, 11.222], [0.986, 2.712, 8.743], [5.941, 8.342, 9.243], [6.418, 5.698, 6.643], [5.719, 9.681, 8.314], [0.186, 0.764, 12.117], [2.647, 10.451, 11.411], [4.353, 1.982, 8.322], [0.433, 1.247, 6.26], [5.031, 0.62, 6.212], [8.786, 10.09, 6.65], [10.048, 9.767, 12.172], [5.25, 8.197, 10.733], [3.487, 8.15, 12.585], [1.553, 7.498, 9.154], [9.752, 8.802, 6.386], [9.444, 0.815, 5.798], [1.853, 4.984, 5.821], [2.917, 4.641, 11.548], [0.169, 5.169, 10.36], [4.502, 7.145, 11.743], [1.284, 4.922, 11.518], [2.286, 2.231, 12.494], [2.543, 3.053, 13.895], [5.577, 2.377, 10.508], [0.121, 3.906, 9.391], [8.699, 10.322, 8.265], [7.524, 8.355, 9.549], [6.719, 5.251, 11.046], [5.444, 6.478, 12.86], [0.327, 6.632, 9.731], [1.447, 1.772, 9.979], [2.088, 3.343, 7.755], [0.881, 8.776, 12.452], [8.302, 9.786, 9.726], [4.584, 3.099, 9.474], [8.039, 2.874, 10.815], [6.605, 1.516, 12.762], [5.295, 6.881, 6.786], [8.927, 7.574, 20.848], [7.817, 0.575, 24.558], [7.489, 9.325, 22.744], [9.782, 6.316, 16.758], [8.247, 8.032, 14.491], [6.221, 7.63, 20.875], [10.258, 0.58, 24.507], [4.96, 9.331, 22.548], [8.85, 4.197, 20.25], [7.643, 7.687, 19.328], [1.126, 4.075, 23.033], [2.566, 4.074, 24.56], [5.007, 7.58, 24.506], [8.962, 5.825, 24.133], [3.341, 9.08, 16.874], [7.817, 4.075, 24.562], [2.239, 2.325, 22.745], [10.019, 2.58, 20.49], [7.525, 0.546, 18.609], [5.936, 3.971, 20.761], [10.08, 5.84, 20.509], [6.193, 0.52, 20.948], [2.567, 0.574, 24.559], [3.728, 6.434, 17.94], [6.448, 6.159, 18.647], [0.849, 4.233, 20.937], [7.489, 2.326, 22.746], [3.711, 5.824, 24.134], [3.712, 9.324, 24.133], [6.376, 4.077, 23.034], [3.832, 0.347, 19.897], [10.394, 9.246, 20.341], [2.136, 1.235, 19.226], [2.239, 9.325, 22.745], [6.132, 4.529, 16.399], [8.077, 7.376, 16.485], [8.9, 9.37, 18.968], [9.424, 4.434, 16.343], [6.301, 9.253, 18.756], [3.273, 2.855, 19.774], [0.946, 7.489, 20.683], [1.038, 7.213, 17.208], [5.038, 2.189, 20.362], [1.125, 0.575, 23.034], [8.963, 2.326, 24.135], [10.258, 4.08, 24.503], [10.212, 2.332, 22.549], [0.433, 2.332, 18.746], [7.817, 7.575, 24.559], [1.126, 7.575, 23.031], [8.962, 9.325, 24.134], [2.566, 7.574, 24.557], [10.21, 9.334, 22.547], [10.21, 5.834, 22.548], [5.057, 9.342, 20.426], [6.089, 2.035, 18.653], [0.211, 10.275, 15.632], [2.514, 8.037, 18.338], [2.239, 5.824, 22.745], [3.687, 0.459, 16.0], [6.376, 7.575, 23.033], [3.07, 10.164, 14.364], [6.376, 0.574, 23.033], [9.195, 6.263, 18.691], [7.489, 5.824, 22.747], [10.258, 7.58, 24.504], [2.379, 1.333, 17.251], [3.712, 2.324, 24.135], [4.961, 2.331, 22.551], [5.007, 4.079, 24.506], [5.007, 0.577, 24.505], [4.96, 5.834, 22.549], [6.135, 2.764, 14.959], [3.614, 8.018, 20.054], [7.165, 4.369, 13.514], [0.058, 1.867, 16.429], [9.741, 4.734, 13.751], [8.276, 1.616, 17.126], [5.344, 9.995, 13.368], [0.786, 0.676, 20.9], [1.33, 9.65, 18.947], [4.511, 5.77, 20.108], [7.497, 3.994, 18.253], [3.247, 4.374, 13.111], [1.415, 8.639, 15.124], [10.083, 6.958, 14.809], [5.583, 0.638, 15.632], [6.35, 8.313, 14.703], [8.57, 1.353, 20.014], [5.552, 6.761, 16.527], [3.679, 2.406, 14.837]]}, "structure_after_r2SCAN": {"cell_angstrom": [10.5, 10.5, 30.0], "elements": "O Si O Si O O O Si Si Si Si O O O O O O O Si O O O O O O O O Si Si O O O Si Si Si Si O O O O O Si O Si Si O O Si O O O Si Si Si O O Si O O O O O O O O O O Si Si O O Si O O O Hf Hf O O O O Hf Hf O O Hf O O O Hf Hf O Hf O O O O O O Hf Hf Hf O Hf Hf O O O O O O O O O Hf Hf Hf O O O O Hf Hf O O O Hf O O Hf O Hf Hf O Hf O O O O Hf O O O O Nd O O Nd Sr O Sr O O Nd Nd O Nd O O O O Nd O", "tags": "0001110010001000011100110010001011000011000011100001111111001111101111101221112211222212211111211122221112111111111222212222221111212121221222221111111111111111111", "positions_angstrom": [[5.39, 8.342, 6.072], [2.246, 3.444, 6.156], [2.34, 6.485, 8.14], [2.324, 8.972, 11.756], [9.205, 5.154, 10.979], [1.243, 3.572, 14.479], [1.194, 2.421, 5.438], [0.856, 8.887, 6.654], [7.888, 4.423, 10.298], [4.861, 2.137, 6.77], [2.404, 6.354, 6.511], [0.125, 1.775, 7.763], [9.62, 9.507, 10.626], [1.341, 10.381, 6.217], [5.27, 7.155, 8.388], [6.27, 3.005, 6.782], [5.158, 4.375, 8.631], [3.338, 3.674, 10.324], [1.707, 1.298, 11.473], [3.718, 6.1, 10.945], [3.773, 2.955, 5.863], [7.704, 4.504, 8.666], [8.911, 9.776, 13.198], [8.016, 6.855, 12.926], [3.962, 6.274, 6.142], [1.108, 8.76, 8.252], [2.304, 8.148, 10.382], [6.443, 4.4, 7.635], [5.823, 9.786, 6.686], [7.312, 9.922, 6.097], [7.354, 0.371, 10.531], [1.628, 7.661, 5.916], [6.887, 5.722, 12.633], [6.926, 1.807, 11.241], [0.986, 2.712, 8.743], [5.941, 8.342, 9.243], [6.418, 5.698, 6.643], [5.719, 9.681, 8.314], [0.246, 0.883, 12.046], [2.701, 10.493, 11.403], [4.353, 1.982, 8.322], [0.433, 1.247, 6.26], [5.031, 0.62, 6.212], [8.786, 10.09, 6.65], [10.073, 9.91, 12.13], [5.254, 8.265, 10.732], [3.501, 8.212, 12.596], [1.553, 7.498, 9.154], [9.752, 8.802, 6.386], [9.444, 0.815, 5.798], [1.853, 4.984, 5.821], [2.956, 4.774, 11.446], [0.161, 5.202, 10.312], [4.531, 7.215, 11.763], [1.321, 5.04, 11.433], [2.382, 2.328, 12.46], [2.66, 3.243, 13.807], [5.57, 2.377, 10.52], [0.121, 3.906, 9.391], [8.699, 10.322, 8.265], [7.528, 8.373, 9.546], [6.727, 5.27, 11.04], [5.442, 6.47, 12.852], [0.276, 6.64, 9.626], [1.538, 1.799, 9.948], [2.088, 3.343, 7.755], [0.882, 8.921, 12.518], [8.301, 9.81, 9.74], [4.594, 3.101, 9.478], [8.056, 2.887, 10.766], [6.663, 1.638, 12.791], [5.295, 6.881, 6.786], [9.024, 8.231, 20.556], [7.9, 1.218, 24.305], [7.572, 9.968, 22.491], [9.771, 6.76, 16.605], [8.141, 8.286, 14.325], [6.322, 8.263, 20.633], [10.341, 1.223, 24.254], [5.043, 9.975, 22.295], [8.875, 4.864, 20.207], [7.686, 8.309, 19.063], [1.21, 4.718, 22.78], [2.649, 4.717, 24.307], [5.09, 8.223, 24.253], [9.046, 6.468, 23.88], [3.175, 9.53, 16.804], [7.9, 4.718, 24.309], [2.323, 2.968, 22.492], [10.038, 3.229, 20.251], [7.46, 1.153, 18.154], [6.029, 4.547, 20.391], [10.139, 6.452, 20.263], [6.28, 1.148, 20.693], [2.65, 1.217, 24.306], [3.673, 6.922, 17.84], [6.446, 6.744, 18.471], [0.904, 4.862, 20.675], [7.572, 2.97, 22.493], [3.794, 6.468, 23.881], [3.795, 9.967, 23.88], [6.46, 4.72, 22.781], [3.861, 0.952, 19.707], [10.421, 9.864, 20.082], [2.159, 1.848, 19.02], [2.322, 9.968, 22.492], [6.208, 4.926, 16.316], [8.022, 7.799, 16.33], [8.886, 10.089, 18.759], [9.62, 4.867, 16.157], [6.311, 9.846, 18.489], [3.283, 3.458, 19.59], [1.044, 8.09, 20.291], [0.936, 7.738, 17.136], [5.045, 2.774, 20.105], [1.209, 1.218, 22.781], [9.046, 2.969, 23.882], [10.341, 4.724, 24.25], [10.295, 2.976, 22.296], [0.519, 3.017, 18.545], [7.901, 8.218, 24.306], [1.21, 8.219, 22.778], [9.045, 9.968, 23.881], [2.65, 8.217, 24.304], [10.294, 9.978, 22.294], [10.293, 6.477, 22.295], [5.127, 9.97, 20.177], [5.987, 2.577, 18.318], [0.086, 10.897, 15.584], [2.439, 8.483, 18.323], [2.322, 6.467, 22.492], [3.67, 0.834, 15.927], [6.459, 8.218, 22.78], [3.012, 10.484, 14.303], [6.459, 1.218, 22.78], [9.109, 6.753, 18.5], [7.572, 6.468, 22.494], [10.341, 8.224, 24.251], [2.39, 1.882, 17.065], [3.795, 2.968, 23.882], [5.045, 2.974, 22.298], [5.09, 4.722, 24.253], [5.091, 1.22, 24.252], [5.043, 6.477, 22.296], [6.363, 2.978, 15.082], [3.701, 8.607, 19.919], [7.328, 4.464, 13.499], [0.101, 2.504, 16.31], [9.875, 5.104, 13.682], [8.114, 2.203, 16.588], [5.213, 10.279, 13.314], [0.732, 1.322, 20.644], [1.357, 10.258, 18.75], [4.65, 6.433, 19.9], [7.436, 4.52, 18.319], [3.302, 4.551, 12.999], [1.259, 9.212, 15.192], [10.072, 7.411, 14.683], [5.596, 0.852, 15.703], [6.227, 8.504, 14.494], [8.476, 2.356, 19.345], [5.527, 7.045, 16.377], [3.844, 2.669, 14.725]]}, "notes_on_the_results": {"known_limit": "Where our DFT code holds a lanthanide's 4f shell in the core, it uses pslibrary's PAW files with an added f projector. That projector was set by agreement with VASP, so a repeat in VASP isn't wholly independent. "}, "run_times": ["melt and quench of 2 cells with the learned potential PET-MAD, 64 runs (163 atoms): 2,033 to 6,012 s each on 4 vCPUs (AMD EPYC, Intel Xeon).", "r²SCAN relaxation in our DFT code, 127 runs (163 atoms): 137 to 803 s each on 16 vCPUs (AMD EPYC, Intel Xeon).", "HSE06 single point in our DFT code, 4 runs (163 atoms): 498 to 912 s each on 16 vCPUs (AMD EPYC, Intel Xeon)."]}